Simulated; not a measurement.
{"formula": "CuZn(SO4)2", "space_group": "C2/m", "property": "relaxed structure and formation energy", "method": {"name": "r²SCAN", "program": "dft", "known_error": "On oxides and halides in our tests, it missed measured formation enthalpies by 0.07 eV per atom and volumes by 1% on average. Its competing phases and elements may have used any of our builds. Put on one zero, their energies agreed within 0.13 meV per atom in nine of ten, but about one magnetic run in fifty ended in another state."}, "notes": ["A learned potential took the relaxation's first steps, and DFT finished it. No distortion of lower symmetry was looked for, except any that an order of spins or orbitals brings, so the crystal may be unstable against one.", "The hull is built from a list of measured and predicted phases of these elements, in the same method. Most of those were relaxed by a learned potential and then loosely by DFT, which in a few left the potential's cell as it was.", "In our tests the cohesive energies of 22 transition metals missed by 0.4 eV per atom on average, and a compound carries its elements' errors in proportion.", "A label such as O1 counts that element's sites, in the structure's order.", "Through its 6 O, Cu shares edges with 2 Zn, and corners with 6 S. Through its 6 O, Zn shares edges with 2 Cu, and corners with 6 S. Through its 4 O, S shares corners with 3 Cu and 3 Zn.", "Its gap is called direct or indirect in the zone of the magnetic cell, which is twice as large as the crystal's primitive cell and folds its bands.", "r²SCAN can choose the wrong magnetic order, or give one to a crystal that really has none."], "caution": "Some of these results are doubtful; see the notes after them.", "values": {"formation_energy_eV_per_atom": -1.385, "energy_above_hull_meV_per_atom": 17, "cohesive_energy_eV_per_atom": 4.22, "band_gap_eV": 0.95, "gap_is_direct": false, "least_direct_gap_eV": 1.11, "density_g_per_cm3": 4.0, "volume_Å3_per_atom": 11.11, "magnetic_order": "antiferromagnetic", "kind_of_order_is_decided_in_this_method": true, "net_moment_μB_per_formula_unit": 0.0, "dimensions_of_bonding": 3, "is_polar": false, "nearest_neighbours_Å": {"S–O": 1.46, "Cu–O": 1.9, "Zn–O": 1.99}, "neighbours": {"Cu": "6 O (2 at 1.90 and 4 at 2.21 Å, the nearest two 180° apart) [CuO₆ octahedron, uneven bonds, angles 79 to 101°]", "Zn": "6 O (2 at 1.99 and 4 at 2.15 Å) [ZnO₆ octahedron, angles 82 to 98°]", "S": "4 O (1 at 1.46, 1 at 1.47 and 2 at 1.49 Å)", "O1": "1 S at 1.47 Å and 1 Cu at 1.90 Å (S–O–Cu 134°)", "O2": "1 S at 1.46 Å and 1 Zn at 1.99 Å (S–O–Zn 136°)", "O3": "1 S at 1.49 Å, 1 Zn at 2.15 Å and 1 Cu at 2.21 Å"}, "shortest_distances_of_other_pairs_Å": {"Cu–Zn": 3.26}, "lowest_mixture_of_other_formulas": [{"formula": "CuSO4", "space_group": "Pnma", "share_of_atoms": 0.5, "formation_energy_eV_per_atom": -1.219, "structure_is_from": "the Materials Project"}, {"formula": "ZnSO4", "space_group": "Cmcm", "share_of_atoms": 0.5, "formation_energy_eV_per_atom": -1.568, "structure_is_by_analogy": true}], "energy_above_that_mixture_meV_per_atom": 9}, "structure": {"cell": {"a": 7.797, "b": 5.252, "c": 6.52, "beta": 92.27}, "sites": [["Cu", "2a", 0, 0, 0], ["Zn", "2c", 0, 0, 0.5], ["S", "4i", 0.3474, 0, 0.2535], ["O", "4i", 0.2404, 0, 0.062], ["O", "4i", 0.248, 0, 0.4385], ["O", "8j", 0.0409, 0.2689, 0.7461]], "relaxed_in": "r²SCAN", "before_relaxation": {"source": "a calculated one, made by putting other elements into a structure from the Materials Project or the Crystallography Open Database and relaxing it with the learned potential PET-OMat", "space_group": "C2/m", "cell": {"a": 7.918, "b": 5.328, "c": 6.677, "beta": 92.69}, "sites": [["Cu", "2a", 0, 0, 0], ["Zn", "2c", 0, 0, 0.5], ["S", "4i", 0.3446, 0, 0.2539], ["O", "4i", 0.2386, 0, 0.0642], ["O", "4i", 0.2457, 0, 0.4349], ["O", "8j", 0.0444, 0.2705, 0.7448]]}}, "notes_on_the_results": {"notes": ["The formation energy is relative to fcc Cu, hcp Zn, orthorhombic S₈ and O₂ molecules.", "The crystal lies 17 meV per atom above another structure of this formula, one built by analogy with a form of CuMgS₂O₈, in space group P2_1/c. That structure has a formation energy of −1.402 eV per atom and 11.5 Å³ per atom, and is listed with 24 atoms in its primitive cell. On its own mesh of k-points, that structure's gap is 1.6 eV in r²SCAN (a full calculation may find another magnetic order, and a gap that differs by about 1 eV).", "The ZnSO₄ in the mixture lies 2 meV per atom below a measured form, which is in space group Pnma (COD 9009831).", "Without a U, the gap in r²SCAN of a compound with moments on an open d shell can be several times too narrow."]}, "run_times": {"relaxation_and_ground_state": ["The learned potential PET-MAD, first guess at the structure, which DFT may not use (12 atoms): 15 s on 4 vCPUs (AMD EPYC).", "r²SCAN single point, 7 runs (12 atoms): from 7 s (96 k-points, light settings) to 13 s (75 k-points, spin-polarised) on 4 vCPUs, summing to 74 s.", "r²SCAN single point, 8 runs (spin-polarised): from 5 s (24 atoms, 48 k-points, light settings) to 24 s (24 atoms, 144 k-points) on 16 vCPUs (AMD EPYC), summing to 87 s.", "r²SCAN relaxation (12 atoms, 144 k-points, spin-polarised, 7 steps): 19 s on 16 vCPUs (AMD EPYC).", "r²SCAN single point with band energies, 3 runs (24 atoms, 144 k-points, spin-polarised): from 28 s (bands at 45 k-points) to 61 s (bands at 235 k-points) on 16 vCPUs (AMD EPYC), summing to 2.1 min.", "Together these used 68 vCPU-minutes."]}}